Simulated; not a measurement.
{"formula": "FeNi2Ir3", "space_group": "C2/m", "property": "electric field gradients and quadrupole couplings", "method": {"name": "r²SCAN", "program": "our DFT code", "known_error": "These runs use our DFT code's usual PAW data, as the ground state did."}, "notes": ["The gradients are for atoms at rest. Vzz is the tensor's principal value of largest size. A coupling is the size of eQVzz/h, for the isotope's tabulated quadrupole moment Q (Stone, IAEA, INDC(NDS)-0833, 2021). A site's number counts its element's sites in the structure's order.", "Spin–orbit coupling is left out, which can move the gradients at and beside Ir. In our tests it moved some heavy elements' by next to nothing, and Bi's in Bi₂Se₃ by over half.", "The gradients are those of the magnetic state, whose order, uneven filling of the orbitals or slight distortion can give a site a gradient or an asymmetry that the structure's symmetry forbids. Where it makes a site's atoms differ, the largest is given. An NQR line leaves out the hyperfine field of that order, which would split it.", "The remaining notes are on the crystal's structure and ground state.", "r²SCAN puts the magnetic metals Cr, Fe and Co too low in energy beside many of their compounds, so one that has been made can seem unstable, most of all where that element is among its competing phases.", "r²SCAN can give a metal moments that are too large, or that the real one lacks, and can choose the wrong order."], "caution": "Some of these results are doubtful; see the notes after them.", "structure": {"cell": {"a": 11.356, "b": 2.67, "c": 5.188, "beta": 100.8}, "sites": [["Fe", "2a", 0, 0, 0], ["Ni", "4i", 0.3348, 0, 0.6662], ["Ir", "2c", 0, 0, 0.5], ["Ir", "4i", 0.3319, 0, 0.1664]], "relaxed_in": "r²SCAN", "starting_structure": "a calculated one from the Alexandria database"}, "values": {"sites": {"Fe": {"Vzz_1e21_V_per_m2": -3.76, "asymmetry": 0.96}, "Ni": {"Vzz_1e21_V_per_m2": -1.24, "asymmetry": 0.18, "isotope": "61Ni", "quadrupole_coupling_size_MHz": 4.84, "highest_NQR_line_MHz": 2.43}, "Ir1": {"Vzz_1e21_V_per_m2": 5.94, "asymmetry": 0.61, "Vzz_axis": "at 37° to its shortest bond (to Ni)", "isotope": "191Ir", "quadrupole_coupling_size_MHz": 117, "highest_NQR_line_MHz": 62.1}, "Ir2": {"Vzz_1e21_V_per_m2": 6.56, "asymmetry": 0.33, "Vzz_axis": "at 41° to its shortest bond (to Ni)", "isotope": "191Ir", "quadrupole_coupling_size_MHz": 129, "highest_NQR_line_MHz": 65.9}}}, "ground_state": {"method": "r²SCAN", "program": "our DFT code", "energy_above_hull_meV_per_atom": 39, "magnetic_order": "antiferromagnetic"}, "notes_on_the_results": {"notes": ["By Löwdin's projections in our DFT code, Ir1's d orbitals hold 7.98 electrons, and dxy + dx²−y² − (dxz + dyz)/2 − dz² is −0.18, with z along the axis of Vzz; Ir2's d orbitals hold 7.99 electrons, and dxy + dx²−y² − (dxz + dyz)/2 − dz² is −0.21, with z along the axis of Vzz. These counts move charge from anions to cations, so they compare only between sites with like neighbours, and to about 0.03 electron. A positive imbalance makes Vzz more positive, but uneven p orbitals, which aren't counted, often outweigh it.", "The gradient at Ir1 and Ir2 is less sure than the known error says.", "The gradient at Ni is less sure than the known error says. In our repeats of gradients over 0.3 × 10²¹ V/m² that passed our other checks, our DFT code's and VASP's sizes differed by over a quarter at 17 of 48 sites of Ni, against 4% of the sites of most other elements.", "At Fe and Ni, a coarser mesh of k-points may change the gradient by up to a quarter, or by 0.04 × 10²¹ V/m² where it is small.", "Where the asymmetry is near 1, Vzz's sign and axis say little."]}, "run_times": {"this_property": ["Our DFT code, r²SCAN single point with electric field gradients (12 atoms, 1,152 k-points, spin-polarised): 4.7 min on 16 vCPUs (Intel Xeon).", "Our DFT code, r²SCAN single point with electric field gradients on a coarser k-mesh as a check (12 atoms, 540 k-points, spin-polarised): 51 s on 16 vCPUs (Intel Xeon).", "Our DFT code, r²SCAN single point (12 atoms, 540 k-points, spin-polarised): 46 s on 16 vCPUs (AMD EPYC).", "Together these used 1.7 vCPU-hours."]}}